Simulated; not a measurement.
{"formula": "YAuGeTe3", "space_group": "Cmcm", "property": "plasma frequency and Fermi velocity", "method": {"name": "r²SCAN+rVV10", "program": "The DFT code and BoltzTraP2 26.3.1", "known_error": "In our tests on 28 metals, its plasma frequencies missed the measured ones by 13% in the median and were mostly too high, most of all in the magnets Fe and FeSn, at 1.7 and 2.6 times the measured."}, "notes": ["BoltzTraP2 interpolated the bands from 134 irreducible k-points. The sums over the Fermi surface are at 300 K, without spin–orbit coupling. The plasma frequency is Drude's, unscreened. All electrons are taken to have one mean free path λ, which isn't calculated. Correlations that make electrons heavier are left out."], "caution": "Some of these results are doubtful; see the notes after them.", "values": {"plasma_frequency_eV": 1.35, "rms_fermi_velocity_1e5_m_per_s": 4.06, "resistivity_times_mean_free_path_1e-16_ohm_m2": 114, "lowest_plasma_frequency_eV": 1.12, "highest_plasma_frequency_eV": 1.61, "resistivity_times_mean_free_path_along_best_axis_1e-16_ohm_m2": 72.7, "resistivity_times_mean_free_path_along_worst_axis_1e-16_ohm_m2": 159}, "structure": {"cell": {"a": 4.121, "b": 14.761, "c": 11.288}, "sites": [["Y", "4a", 0, 0, 0], ["Au", "4c", 0, 0.4636, 0.25], ["Ge", "4c", 0, 0.8247, 0.25], ["Te", "4c", 0, 0.0899, 0.25], ["Te", "8f", 0, 0.3503, 0.0538]], "relaxed_in": "r²SCAN+rVV10", "starting_structure": "a calculated one from the Open Quantum Materials Database"}, "ground_state": {"method": "r²SCAN+rVV10", "program": "dft", "energy_above_hull_meV_per_atom": 124, "magnetic_order": "none"}, "notes_on_the_results": {"notes": ["The plasma frequency is 1.61 eV along a, 1.26 along b and 1.12 along c, with a root mean square of 1.35. On their own k-mesh, these sums have 0.12 states per eV and atom at the Fermi level.", "The resistivity times λ is 72.7 × 10⁻¹⁶ Ω m² along a, 158 along b and 159 along c, with a harmonic mean of 114.", "In this method it has few carriers, whose number rests on a slight overlap of the bands, so these figures are only rough."]}, "run_times": {"this_property": ["r²SCAN+rVV10 single point with band energies, 3 runs (12 atoms, 144 k-points): from 13 s (bands at 66 k-points) to 23 s (bands at 320 k-points) on 16 vCPUs (AMD EPYC), summing to 53 s.", "BoltzTraP2, band interpolation and Boltzmann transport, 2 runs (12 atoms, 4 bands): 3 s (66 irreducible k-points) and 3 s (134 irreducible k-points) on 4 vCPUs (AMD EPYC).", "Together these used 15 vCPU-minutes."]}}